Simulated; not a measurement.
{"formula": "Ba2AgPuO6", "space_group": "C2/m", "property": "magnetic ground state among collinear orders", "method": {"name": "r²SCAN+U (U = 1 eV on Pu)", "program": "dft", "known_error": "Our tests don't give its error for the magnetic order of a compound of Np or Pu, and it can choose the wrong order, or give one to a crystal that really has none."}, "notes": ["The moments are spins alone, and a site's is that within a sphere whose radius is about 0.4 of its atom's shortest bond.", "A label such as O1 counts that element's sites, in the structure's order.", "The values with spin–orbit coupling rest on a further run, with no atom moved and the spins started along c. All the others leave it out. A small change in an actinide's spin doesn't show that the coupling matters little.", "The moments on plutonium are the spins alone, without the orbital moment, which opposes the spin and is usually as large or larger. The real moments on plutonium, and their order, may be quite different, or they may vanish.", "With spin–orbit coupling a gap in r²SCAN+U is usually too narrow, so it needn't be nearer the real one than the gap without."], "caution": "Some of these results are doubtful; see the notes after them.", "values": {"magnetic_order": "antiferromagnetic", "kind_of_order_is_decided_in_this_method": true, "net_moment_μB_per_formula_unit": 0.0, "site_moments_μB": {"Pu": [1.36, -1.36], "O1": [0.08, -0.08], "O2": [0.08, -0.08]}, "with_spin_orbit": {"sizes_of_spin_moments_μB": {"Pu": 1.23}}, "without_it_on_the_same_k_points": {"sizes_of_spin_moments_μB": {"Pu": 1.36}}, "list_of_orders": [{"order": "the ground state's order (spins opposed in all of the Pu–Pu pairs at 6.02 Å, half at 6.07 Å, half at 6.10 Å and all at 6.19 Å)", "energy_meV_per_magnetic_atom": -11.2}, {"order": "spins opposed in all of the Pu–Pu pairs at 6.02 Å, half at 6.07 Å, half at 6.10 Å and none at 6.19 Å", "energy_meV_per_magnetic_atom": -11.1}, {"order": "spins opposed in none of the Pu–Pu pairs at 6.02 Å, all at 6.07 Å, all at 6.10 Å and none at 6.19 Å", "energy_meV_per_magnetic_atom": -10.4}, {"order": "spins opposed in none of the Pu–Pu pairs at 6.02 Å, all at 6.07 Å, none at 6.10 Å and all at 6.19 Å", "energy_meV_per_magnetic_atom": -10.1}, {"order": "parallel spins", "energy_meV_per_magnetic_atom": 0}]}, "structure": {"cell": {"a": 10.541, "b": 6.022, "c": 6.191, "beta": 125.53}, "sites": [["Ag", "2a", 0, 0, 0], ["Ba", "4i", 0.2516, 0, 0.7468], ["Pu", "2d", 0, 0.5, 0.5], ["O", "4i", 0.2723, 0, 0.1997], ["O", "8j", 0.04, 0.266, 0.314]], "relaxed_in": "r²SCAN+U (U = 1 eV on Pu)", "starting_structure": "a calculated one from the Alexandria database"}, "ground_state": {"method": "r²SCAN+U", "program": "dft", "energy_above_hull_meV_per_atom": 0}, "notes_on_the_results": {"notes": ["By their coarse meshes of k-points, the list's energies can be several meV off.", "Spins are opposed in all of the Pu–Pu pairs at 6.02 Å and in half at 6.07 Å. The spins form alternating (1 1 −1) layers, 4.3 Å apart. With its spins parallel, the net moment is 1.00 μB per formula unit, which counts the spin outside the spheres too.", "This is the lowest state found from seven collinear starts. The list's distances and energies, per Pu, are from rougher runs with fewer k-points, on the structure relaxed from parallel spins. With the full k-points, and relaxed only where that promised a gain, this state lies 10.6 meV per Pu below parallel spins. Relaxing this order promised next to no gain, so its structure is the one to which the parallel start relaxed. The list leaves out further states, from −9.7 up.", "The electrons with a U may settle in several states, and this is the lowest that a search found in this cell."]}}